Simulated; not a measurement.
{"formula": "Ti3O3N2", "space_group": "Cmcm", "property": "electronic permittivity and Born charges", "method": {"name": "HSE06 perturbation theory, with the ions held, on the structure from r²SCAN", "program": "dft", "known_error": "In our tests of HSE06 on 19 crystals without moments, the electronic permittivity was typically 2% from the measured one, and at worst 35% too low."}, "notes": ["The indices and the reflectance, at normal incidence, hold well below the gap and above the vibrations, and the polarisability is by Clausius and Mossotti's relation. A single permittivity is a mean over directions, and the single index and the reflectance follow from the mean electronic permittivity. The principal indices are listed lowest first, and the birefringence is their spread.", "Tensors have x along a and y in the plane of a and b, and a Born tensor is that of the atom at its site's listed position, with a row for each direction of the field. An element's sites are numbered in the structure's order.", "The structure's stability wasn't tested in HSE06.", "The remaining notes are on the crystal's structure and ground state.", "The gap in r²SCAN is typically 20 to 30% too narrow, by our tests."], "values": {"electronic_permittivity": 6.79, "refractive_index": 2.61, "principal_refractive_indices": [2.426, 2.581, 2.795], "birefringence": 0.369, "reflectance_below_the_gap": 0.198, "electronic_polarisability_Å3_per_formula_unit": 14.4, "electronic_permittivity_tensor": [[7.81, 0, 0], [0, 5.89, 0], [0, 0, 6.66]], "born_charges_e": [{"site": "Ti1", "mean": 5.67, "tensor": [[5.11, 0, 0], [0, 3.94, 0], [0, 0, 7.95]]}, {"site": "Ti2", "mean": 5.39, "tensor": [[6.41, 0, 0], [0, 5.48, 0.2], [0, -0.3, 4.29]]}, {"site": "O1", "mean": -2.97, "tensor": [[-4.59, 0, 0], [0, -1.28, 0], [0, 0, -3.03]]}, {"site": "O2", "mean": -2.91, "tensor": [[-0.99, 0, 0], [0, -4.46, -0.44], [0, -1.13, -3.28]]}, {"site": "N", "mean": -3.84, "tensor": [[-5.68, 0, 0], [0, -2.36, 0.17], [0, 0.23, -3.47]]}]}, "structure": {"cell": {"a": 3.813, "b": 9.749, "c": 9.833}, "sites": [["Ti", "4c", 0, 0.1992, 0.25], ["Ti", "8f", 0, 0.1433, 0.5528], ["O", "4c", 0, 0.7511, 0.25], ["O", "8f", 0, 0.0449, 0.118], ["N", "8f", 0, 0.3071, 0.0772]], "relaxed_in": "r²SCAN", "starting_structure": "a calculated one from the Materials Project"}, "ground_state": {"method": "r²SCAN", "program": "dft", "energy_above_hull_meV_per_atom": 14, "magnetic_order": "none"}, "notes_on_the_results": {"notes": ["The field's k-mesh was a little too coarse. So the response is corrected by two thirds of the change that r²SCAN shows from that mesh to a converged one, since HSE06's electronic permittivity changed by about that share in our tests. Uncorrected, its mean is 6.68."]}, "run_times": {"this_property": ["HSE06 single point (16 atoms, 24 k-points): 29 s on 16 vCPUs (Intel Xeon).", "HSE06 DFPT permittivity and Born charges with their ground state (16 atoms, 24 k-points): 6.4 min on 16 vCPUs (Intel Xeon).", "r²SCAN DFPT permittivity and Born charges with their ground state (16 atoms, 24 k-points): 3.0 min on 4 vCPUs (Intel Xeon).", "r²SCAN DFPT permittivity and Born charges with their ground state (16 atoms, 80 k-points, 320-point k-mesh for the field's response in a reduced basis): 3.9 min on 16 vCPUs (Intel Xeon).", "Together these used 3.1 vCPU-hours."]}}